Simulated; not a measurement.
{"material": "Al₃Sc(111) on RuO₂(101) (rutile structure)", "family": "metal films on ceramics with which they would react", "design": {"metal": "Al3Sc(111)", "substrate": "RuO2(101)"}, "interface": "Al₃Sc(111) on RuO₂(101) (rutile structure)", "metal_structure": "L1₂", "model": "A clean film on a clean face, at 0 K. It is strained to a common cell with at least six of its atoms to a layer, and never to a smaller one or a multiple of that, even where the two lattices match, so it usually meets the face at many different sites. The work of adhesion is the work to part them, or twice the metal's surface energy if that is less. The contact angle follows from it by the Young–Dupré equation.", "method": "r²SCAN+rVV10 with PAW at 450 eV, in the DFT code. The learned potential PET-MAD searched for the face's reconstruction and the film's placing, and DFT relaxed the lowest that it found, with the ceramic's lower half held and the film's outer layers rigid. There is no dipole correction. Each material's crystal and surface energy, and an insulator's band edges, were calculated once beforehand, and aren't among this design's timed runs.", "check_against_measurements": {"summary": "This method failed its check. On 45 pairs that would react, changes in the work of adhesion were 1.3 J/m² from those of liquid drops, mostly read at second hand, where 0.45 was allowed and predicting none gives 0.94. Under half of the large changes had the right sign. The drops' works were divided by 0.78, for temperature. A real drop lies on the products of its reaction, while this film lies on the unreacted crystal. The angle was not scored, and the height and any barrier are unchecked.", "properties": {}}, "known_limit": "There is no Hubbard U, and no spin unless the metal is a magnet, so the oxide's metal ions at the cut face may be poorly described.", "warnings": ["To fit the cell, the film is strained by over 7% in one direction, far more than a thick film would hold. The work to part is that strained film's, while the metal's surface energy, which sets the contact angle and caps the work of adhesion, is the unstrained one.", "The film is perfectly ordered, and none of its elements is let gather at a face. Its contact angle is only formal."], "work_of_adhesion_J_per_m2": 3.0, "work_to_part_J_per_m2": 3.57, "work_to_part_before_sides_relax_J_per_m2": 5.9, "work_to_part_by_PET_MAD_J_per_m2": 3.1, "given_back_as_sides_relax_J_per_m2": {"film": 0.39, "ceramic": 1.93}, "contact_angle_degrees": 0, "metal_surface_energy_J_per_m2": 1.5, "ceramic_surface_energy_mean_of_both_faces_J_per_m2": 1.82, "first_layer_above_highest_ceramic_atom_angstrom": 1.03, "first_layer_to_nearest_ceramic_atom": {"Al–O": {"least_angstrom": 1.76, "mean_angstrom": 1.89, "film_atoms": 15, "film_atoms_near_the_least": 14, "near_means_within_angstrom": 0.35}, "Al–Ru": {"least_angstrom": 2.47, "mean_angstrom": 2.6, "film_atoms": 15, "film_atoms_near_the_least": 14, "near_means_within_angstrom": 0.35}, "Sc–O": {"least_angstrom": 1.92, "mean_angstrom": 2.01, "film_atoms": 5, "film_atoms_near_the_least": 5, "near_means_within_angstrom": 0.35}, "Sc–Ru": {"least_angstrom": 2.57, "mean_angstrom": 2.72, "film_atoms": 5, "film_atoms_near_the_least": 4, "near_means_within_angstrom": 0.35}}, "in_the_top_angstrom_of_a_cell_of_the_bare_face": "2 O and 2 Ru", "area_angstrom2": 145.8, "film_principal_strains": [0.0887, -0.0709], "angle_as_laid_between_film_shortest_in_plane_bond_and_face_shortest_repeat_degrees": 0.0, "k_mesh": [3, 2, 1], "crystals": ["RuO₂ is indexed in P42/mnm, with a = 4.467 Å, c = 3.104 Å, as DFT relaxed it. It started from the Crystallography Open Database's entry 9007541, which PET-MAD relaxed first.", "Al₃Sc is indexed in Pm-3m, with a = 4.079 Å, as DFT relaxed it. It started from the Materials Project's entry mp-2121, which PET-MAD relaxed first."], "structure_relaxed_by_PET_MAD": {"cell_angstrom": [[-10.879, 0.0, 0.0], [5.439, -13.401, 0.0], [0.0, 0.0, 28.78]], "elements": ["O", "O", "O", "O", "O", "O", "O", "O", "O", "O", "O", "O", "Ru", "Ru", "Ru", "Ru", "Ru", "Ru", "Ru", "Ru", "Ru", "Ru", "Ru", "Ru", "O", "O", "O", "O", "O", "O", "O", "O", "O", "O", "O", "O", "O", "O", "O", "O", "O", "O", "O", "O", "O", "O", "O", "O", "Ru", "Ru", "Ru", "Ru", "Ru", "Ru", "Ru", "Ru", "Ru", "Ru", "Ru", "Ru", "O", "O", "O", "O", "O", "O", "O", "O", "O", "O", "O", "O", "O", "O", "O", "O", "O", "O", "O", "O", "O", "O", "O", "O", "Ru", "Ru", "Ru", "Ru", "Ru", "Ru", "Ru", "Ru", "Ru", "Ru", "Ru", "Ru", "O", "O", "O", "O", "O", "O", "O", "O", "O", "O", "O", "O", "O", "O", "O", "O", "O", "O", "O", "O", "O", "O", "O", "O", "Ru", "Ru", "Ru", "Ru", "Ru", "Ru", "Ru", "Ru", "Ru", "Ru", "Ru", "Ru", "O", "O", "O", "O", "O", "O", "O", "O", "O", "O", "O", "O", "Al", "Al", "Al", "Al", "Al", "Al", "Al", "Al", "Al", "Al", "Al", "Al", "Al", "Al", "Al", "Sc", "Sc", "Sc", "Sc", "Sc", "Al", "Al", "Al", "Al", "Al", "Al", "Al", "Al", "Al", "Al", "Al", "Al", "Al", "Al", "Al", "Sc", "Sc", "Sc", "Sc", "Sc", "Al", "Al", "Al", "Al", "Al", "Al", "Al", "Al", "Al", "Al", "Al", "Al", "Al", "Al", "Al", "Sc", "Sc", "Sc", "Sc", "Sc", "Al", "Al", "Al", "Al", "Al", "Al", "Al", "Al", "Al", "Al", "Al", "Al", "Al", "Al", "Al", "Sc", "Sc", "Sc", "Sc", "Sc"], "positions_angstrom": [[-4.715, -5.763, 5.501], [0.725, -5.763, 5.501], [-4.715, -1.296, 5.501], [-10.154, -1.296, 5.501], [0.725, -10.23, 5.501], [-4.715, -10.23, 5.501], [-1.996, -5.409, 5.5], [-7.435, -5.409, 5.5], [-1.996, -0.942, 5.5], [-7.435, -0.942, 5.5], [3.443, -9.876, 5.5], [-1.996, -9.876, 5.5], [-3.49, -9.053, 6.234], [1.95, -9.053, 6.234], [-3.49, -4.586, 6.234], [-8.929, -4.586, 6.234], [-3.49, -0.119, 6.234], [-8.929, -0.119, 6.234], [-0.77, -6.584, 6.234], [-6.209, -6.584, 6.234], [-0.77, -2.117, 6.234], [-6.209, -2.117, 6.234], [-6.209, -11.05, 6.234], [-0.77, -11.05, 6.234], [-2.409, -7.6, 6.985], [3.03, -7.6, 6.985], [-2.409, -3.133, 6.985], [-7.848, -3.133, 6.985], [3.03, -12.066, 6.985], [-2.409, -12.066, 6.985], [-5.129, -8.037, 6.985], [0.311, -8.037, 6.985], [-5.129, -3.57, 6.985], [0.311, -3.57, 6.985], [0.311, -12.504, 6.985], [-5.129, -12.504, 6.985], [-0.999, -5.828, 7.987], [-6.439, -5.828, 7.987], [-0.999, -1.361, 7.987], [-6.439, -1.361, 7.987], [-6.439, -10.294, 7.987], [-0.999, -10.294, 7.987], [-3.719, -5.341, 7.987], [1.72, -5.341, 7.987], [-3.719, -0.874, 7.987], [-9.158, -0.874, 7.987], [1.72, -9.808, 7.987], [-3.719, -9.808, 7.987], [-5.311, -8.917, 8.744], [0.128, -8.917, 8.744], [-5.311, -4.45, 8.744], [0.128, -4.45, 8.744], [0.128, -13.384, 8.744], [-5.311, -13.384, 8.744], [-2.591, -6.719, 8.743], [-8.031, -6.719, 8.743], [-2.591, -2.252, 8.743], [-8.031, -2.252, 8.743], [2.848, -11.186, 8.743], [-2.591, -11.186, 8.743], [-4.193, -7.57, 9.532], [1.246, -7.57, 9.532], [-4.193, -3.103, 9.532], [1.246, -3.103, 9.532], [1.246, -12.037, 9.532], [-4.193, -12.037, 9.532], [-1.473, -8.065, 9.532], [-6.912, -8.065, 9.532], [-1.473, -3.598, 9.532], [-6.912, -3.598, 9.532], [3.966, -12.532, 9.532], [-1.473, -12.532, 9.532], [-2.798, -5.825, 10.488], [-8.231, -5.804, 10.485], [-2.762, -1.364, 10.516], [-8.206, -1.36, 10.51], [2.689, -10.309, 10.547], [-2.779, -10.324, 10.526], [-0.076, -5.359, 10.473], [-5.491, -5.356, 10.5], [-0.057, -0.864, 10.518], [-5.493, -0.868, 10.506], [-5.492, -9.807, 10.543], [-0.03, -9.808, 10.527], [-1.644, -8.96, 11.307], [-7.074, -8.927, 11.368], [-1.65, -4.452, 11.266], [-7.06, -4.452, 11.266], [-1.645, 0.007, 11.355], [-7.074, 0.028, 11.321], [-4.362, -6.725, 11.32], [1.068, -6.714, 11.264], [-4.358, -2.244, 11.3], [-9.802, -2.239, 11.299], [1.106, -11.168, 11.366], [-4.387, -11.186, 11.363], [-0.479, -7.622, 12.068], [-5.91, -7.62, 12.155], [-0.468, -3.163, 12.051], [-5.911, -3.149, 12.059], [-5.976, -12.041, 12.184], [-0.484, -12.039, 12.112], [-3.23, -8.088, 12.043], [2.233, -8.016, 12.086], [-3.2, -3.572, 12.107], [-8.618, -3.538, 12.178], [2.211, -12.547, 12.14], [-3.22, -12.506, 12.109], [-4.525, -5.866, 13.089], [0.809, -5.8, 12.94], [-4.588, -1.351, 13.014], [-9.999, -1.329, 13.014], [0.963, -10.262, 13.19], [-4.57, -10.325, 13.162], [-1.884, -5.424, 12.907], [-7.192, -5.415, 12.907], [-1.853, -0.92, 13.098], [-7.267, -0.903, 13.023], [3.591, -9.71, 13.194], [-1.806, -9.822, 13.076], [-3.378, -8.989, 13.875], [1.97, -8.778, 13.95], [-3.327, -4.627, 13.864], [-8.733, -4.785, 13.757], [1.978, -13.543, 13.935], [-3.376, -13.547, 13.888], [-0.773, -6.601, 13.777], [-6.134, -6.566, 13.908], [-0.619, -2.16, 13.884], [-6.099, -2.176, 13.847], [-6.166, -11.069, 14.04], [-0.646, -11.075, 13.974], [-2.236, -7.561, 14.559], [-8.197, -6.749, 14.773], [-1.784, -3.567, 14.749], [-7.443, -3.526, 14.971], [3.032, -12.059, 14.872], [-2.316, -12.025, 14.82], [-4.856, -7.869, 15.059], [0.315, -7.892, 14.961], [-4.717, -3.388, 14.748], [0.848, -3.474, 14.906], [0.28, -12.7, 14.899], [-4.991, -12.683, 15.012], [-5.478, -6.446, 16.315], [-11.381, -4.061, 15.951], [-5.341, -11.628, 16.455], [-10.95, -9.332, 15.943], [-10.908, -14.283, 15.938], [-16.721, -3.795, 16.048], [-5.667, -14.209, 15.933], [-5.705, -9.172, 15.945], [-10.933, -6.602, 16.273], [-10.845, -11.755, 16.425], [-14.007, -5.188, 16.448], [-8.728, -2.294, 15.422], [-13.488, -10.516, 15.789], [-8.228, -7.877, 16.229], [-8.171, -13.214, 16.334], [-8.211, -5.165, 16.234], [-13.967, -2.478, 15.811], [-8.117, -10.527, 16.123], [-13.85, -7.874, 16.308], [-2.808, -13.202, 16.401], [-9.292, -6.509, 18.533], [-14.799, -3.765, 18.509], [-9.225, -11.842, 18.563], [-3.98, -9.216, 18.553], [-3.988, -14.61, 18.485], [-9.307, -3.828, 18.584], [-9.312, -14.526, 18.488], [-9.365, -9.182, 18.483], [-14.78, -6.495, 18.63], [-3.813, -11.878, 18.653], [-6.592, -5.117, 18.595], [-12.04, -2.48, 18.42], [-6.655, -10.503, 18.646], [-11.95, -7.843, 18.537], [-11.886, -13.163, 18.565], [-12.027, -5.166, 18.542], [-6.639, -2.422, 18.497], [-12.108, -10.487, 18.571], [-6.607, -7.835, 18.57], [-6.528, -13.187, 18.601], [-7.557, -3.809, 20.925], [-7.557, -14.529, 20.925], [-7.557, -9.169, 20.925], [-12.996, -6.489, 20.925], [-12.996, -11.849, 20.925], [-7.557, -6.489, 20.925], [-12.996, -3.809, 20.925], [-7.557, -11.849, 20.925], [-12.996, -9.169, 20.925], [-2.117, -14.529, 20.925], [-10.276, -5.149, 20.925], [-15.716, -2.469, 20.925], [-10.276, -10.509, 20.925], [-4.837, -7.829, 20.925], [-4.837, -13.189, 20.925], [-15.716, -5.149, 20.925], [-10.276, -2.469, 20.925], [-4.837, -10.509, 20.925], [-10.276, -7.829, 20.925], [-10.276, -13.189, 20.925], [-5.744, -6.489, 23.28], [-11.183, -3.809, 23.28], [-5.744, -11.849, 23.28], [-11.183, -9.169, 23.28], [-11.183, -14.529, 23.28], [-16.622, -3.809, 23.28], [-5.744, -14.53, 23.28], [-5.744, -9.169, 23.28], [-11.183, -6.489, 23.28], [-11.183, -11.849, 23.28], [-13.903, -5.149, 23.28], [-8.463, -2.469, 23.28], [-13.903, -10.509, 23.28], [-8.463, -7.829, 23.28], [-8.463, -13.189, 23.28], [-8.463, -5.149, 23.28], [-13.903, -2.469, 23.28], [-8.463, -10.509, 23.28], [-13.903, -7.829, 23.28], [-3.024, -13.189, 23.28]]}, "structure_relaxed_by_DFT": {"cell_angstrom": [[-10.879, 0.0, 0.0], [5.439, -13.401, 0.0], [0.0, 0.0, 28.78]], "elements": ["O", "O", "O", "O", "O", "O", "O", "O", "O", "O", "O", "O", "Ru", "Ru", "Ru", "Ru", "Ru", "Ru", "Ru", "Ru", "Ru", "Ru", "Ru", "Ru", "O", "O", "O", "O", "O", "O", "O", "O", "O", "O", "O", "O", "O", "O", "O", "O", "O", "O", "O", "O", "O", "O", "O", "O", "Ru", "Ru", "Ru", "Ru", "Ru", "Ru", "Ru", "Ru", "Ru", "Ru", "Ru", "Ru", "O", "O", "O", "O", "O", "O", "O", "O", "O", "O", "O", "O", "O", "O", "O", "O", "O", "O", "O", "O", "O", "O", "O", "O", "Ru", "Ru", "Ru", "Ru", "Ru", "Ru", "Ru", "Ru", "Ru", "Ru", "Ru", "Ru", "O", "O", "O", "O", "O", "O", "O", "O", "O", "O", "O", "O", "O", "O", "O", "O", "O", "O", "O", "O", "O", "O", "O", "O", "Ru", "Ru", "Ru", "Ru", "Ru", "Ru", "Ru", "Ru", "Ru", "Ru", "Ru", "Ru", "O", "O", "O", "O", "O", "O", "O", "O", "O", "O", "O", "O", "Al", "Al", "Al", "Al", "Al", "Al", "Al", "Al", "Al", "Al", "Al", "Al", "Al", "Al", "Al", "Sc", "Sc", "Sc", "Sc", "Sc", "Al", "Al", "Al", "Al", "Al", "Al", "Al", "Al", "Al", "Al", "Al", "Al", "Al", "Al", "Al", "Sc", "Sc", "Sc", "Sc", "Sc", "Al", "Al", "Al", "Al", "Al", "Al", "Al", "Al", "Al", "Al", "Al", "Al", "Al", "Al", "Al", "Sc", "Sc", "Sc", "Sc", "Sc", "Al", "Al", "Al", "Al", "Al", "Al", "Al", "Al", "Al", "Al", "Al", "Al", "Al", "Al", "Al", "Sc", "Sc", "Sc", "Sc", "Sc"], "positions_angstrom": [[-4.715, -5.763, 5.501], [0.725, -5.763, 5.501], [-4.715, -1.296, 5.501], [-10.154, -1.296, 5.501], [0.725, -10.23, 5.501], [-4.715, -10.23, 5.501], [-1.996, -5.409, 5.5], [-7.435, -5.409, 5.5], [-1.996, -0.942, 5.5], [-7.435, -0.942, 5.5], [3.443, -9.876, 5.5], [-1.996, -9.876, 5.5], [-3.49, -9.053, 6.234], [1.95, -9.053, 6.234], [-3.49, -4.586, 6.234], [-8.929, -4.586, 6.234], [-3.49, -0.119, 6.234], [-8.929, -0.119, 6.234], [-0.77, -6.584, 6.234], [-6.209, -6.584, 6.234], [-0.77, -2.117, 6.234], [-6.209, -2.117, 6.234], [-6.209, -11.05, 6.234], [-0.77, -11.05, 6.234], [-2.409, -7.6, 6.985], [3.03, -7.6, 6.985], [-2.409, -3.133, 6.985], [-7.848, -3.133, 6.985], [3.03, -12.066, 6.985], [-2.409, -12.066, 6.985], [-5.129, -8.037, 6.985], [0.311, -8.037, 6.985], [-5.129, -3.57, 6.985], [0.311, -3.57, 6.985], [0.311, -12.504, 6.985], [-5.129, -12.504, 6.985], [-0.999, -5.828, 7.987], [-6.439, -5.828, 7.987], [-0.999, -1.361, 7.987], [-6.439, -1.361, 7.987], [-6.439, -10.294, 7.987], [-0.999, -10.294, 7.987], [-3.719, -5.341, 7.987], [1.72, -5.341, 7.987], [-3.719, -0.874, 7.987], [-9.158, -0.874, 7.987], [1.72, -9.808, 7.987], [-3.719, -9.808, 7.987], [-5.311, -8.917, 8.744], [0.128, -8.917, 8.744], [-5.311, -4.45, 8.744], [0.128, -4.45, 8.744], [0.128, -13.384, 8.744], [-5.311, -13.384, 8.744], [-2.591, -6.719, 8.743], [-8.031, -6.719, 8.743], [-2.591, -2.252, 8.743], [-8.031, -2.252, 8.743], [2.848, -11.186, 8.743], [-2.591, -11.186, 8.743], [-4.193, -7.57, 9.532], [1.246, -7.57, 9.532], [-4.193, -3.103, 9.532], [1.246, -3.103, 9.532], [1.246, -12.037, 9.532], [-4.193, -12.037, 9.532], [-1.473, -8.065, 9.532], [-6.912, -8.065, 9.532], [-1.473, -3.598, 9.532], [-6.912, -3.598, 9.532], [3.966, -12.532, 9.532], [-1.473, -12.532, 9.532], [-2.795, -5.815, 10.488], [-8.228, -5.801, 10.485], [-2.763, -1.354, 10.511], [-8.2, -1.345, 10.513], [2.69, -10.297, 10.541], [-2.776, -10.317, 10.523], [-0.076, -5.37, 10.471], [-5.485, -5.358, 10.511], [-0.054, -0.867, 10.515], [-5.49, -0.868, 10.511], [-5.483, -9.805, 10.542], [-0.024, -9.815, 10.528], [-1.651, -8.975, 11.295], [-7.088, -8.924, 11.346], [-1.658, -4.454, 11.262], [-7.068, -4.463, 11.27], [-1.651, 0.008, 11.323], [-7.082, 0.028, 11.325], [-4.37, -6.722, 11.324], [1.057, -6.719, 11.264], [-4.365, -2.23, 11.284], [-9.807, -2.225, 11.287], [1.106, -11.154, 11.354], [-4.397, -11.18, 11.354], [-0.475, -7.645, 12.079], [-5.927, -7.614, 12.138], [-0.482, -3.159, 12.03], [-5.904, -3.15, 12.057], [-5.99, -12.038, 12.133], [-0.494, -12.038, 12.102], [-3.229, -8.077, 12.029], [2.212, -8.019, 12.058], [-3.201, -3.547, 12.099], [-8.629, -3.52, 12.171], [2.2, -12.534, 12.104], [-3.217, -12.486, 12.103], [-4.548, -5.869, 13.111], [0.785, -5.812, 12.938], [-4.611, -1.355, 13.017], [-10.037, -1.327, 13.005], [0.971, -10.282, 13.184], [-4.563, -10.334, 13.17], [-1.904, -5.427, 12.901], [-7.236, -5.407, 12.922], [-1.864, -0.897, 13.071], [-7.303, -0.9, 13.048], [3.596, -9.684, 13.175], [-1.795, -9.818, 13.081], [-3.359, -9.032, 13.894], [2.004, -8.812, 13.988], [-3.349, -4.621, 13.873], [-8.779, -4.774, 13.74], [1.992, -13.583, 13.914], [-3.412, -13.565, 13.908], [-0.784, -6.586, 13.768], [-6.159, -6.536, 13.933], [-0.681, -2.142, 13.859], [-6.132, -2.191, 13.833], [-6.177, -11.042, 14.025], [-0.635, -11.09, 13.968], [-2.235, -7.562, 14.526], [-8.206, -6.805, 14.788], [-1.767, -3.592, 14.707], [-7.459, -3.562, 14.959], [3.052, -12.1, 14.841], [-2.303, -12.072, 14.826], [-4.86, -7.842, 15.045], [0.323, -7.881, 14.937], [-4.645, -3.307, 14.766], [0.829, -3.404, 14.864], [0.286, -12.756, 14.871], [-5.027, -12.622, 14.956], [-5.443, -6.478, 16.305], [-11.35, -4.135, 15.849], [-5.301, -11.606, 16.429], [-10.885, -9.366, 15.846], [-10.781, -14.327, 15.899], [-16.649, -3.885, 15.99], [-5.607, -14.17, 15.844], [-5.717, -9.194, 15.836], [-10.886, -6.644, 16.251], [-10.832, -11.809, 16.383], [-13.949, -5.25, 16.408], [-8.708, -2.289, 15.36], [-13.486, -10.564, 15.795], [-8.154, -7.904, 16.245], [-8.124, -13.228, 16.286], [-8.132, -5.201, 16.192], [-13.834, -2.527, 15.911], [-8.126, -10.552, 16.059], [-13.846, -7.941, 16.264], [-2.704, -13.249, 16.406], [-9.243, -6.536, 18.513], [-14.766, -3.821, 18.476], [-9.187, -11.871, 18.521], [-3.949, -9.267, 18.52], [-3.932, -14.648, 18.451], [-9.249, -3.868, 18.574], [-9.252, -14.554, 18.479], [-9.315, -9.201, 18.49], [-14.724, -6.532, 18.6], [-3.75, -11.914, 18.622], [-6.554, -5.134, 18.56], [-11.974, -2.499, 18.403], [-6.611, -10.524, 18.585], [-11.94, -7.837, 18.505], [-11.829, -13.158, 18.559], [-11.964, -5.17, 18.461], [-6.585, -2.421, 18.395], [-12.036, -10.477, 18.491], [-6.554, -7.858, 18.522], [-6.467, -13.206, 18.525], [-7.494, -3.826, 20.877], [-7.494, -14.547, 20.877], [-7.494, -9.186, 20.877], [-12.933, -6.506, 20.877], [-12.933, -11.867, 20.877], [-7.494, -6.506, 20.877], [-12.933, -3.826, 20.877], [-7.494, -11.867, 20.877], [-12.933, -9.186, 20.877], [-2.055, -14.547, 20.877], [-10.214, -5.166, 20.877], [-15.653, -2.486, 20.877], [-10.214, -10.526, 20.877], [-4.774, -7.846, 20.877], [-4.774, -13.207, 20.877], [-15.653, -5.166, 20.877], [-10.214, -2.486, 20.877], [-4.774, -10.526, 20.877], [-10.214, -7.846, 20.877], [-10.214, -13.207, 20.877], [-5.681, -6.506, 23.233], [-11.12, -3.826, 23.233], [-5.681, -11.867, 23.233], [-11.12, -9.186, 23.233], [-11.12, -14.547, 23.233], [-16.56, -3.826, 23.233], [-5.681, -14.547, 23.233], [-5.681, -9.186, 23.233], [-11.12, -6.506, 23.233], [-11.12, -11.867, 23.233], [-13.84, -5.166, 23.233], [-8.401, -2.486, 23.233], [-13.84, -10.526, 23.233], [-8.401, -7.846, 23.233], [-8.401, -13.207, 23.233], [-8.401, -5.166, 23.233], [-13.84, -2.486, 23.233], [-8.401, -10.526, 23.233], [-13.84, -7.846, 23.233], [-2.961, -13.207, 23.233]]}, "work_of_adhesion_is_capped": "The calculated work to part is larger than the metal's own work of cohesion, so the work of adhesion is the latter. The work to part is the interface's, and a margin of under about 0.1 J/m² doesn't settle which would break first.", "notes_on_the_results": {"warnings": ["The ceramic's top, from which the height is taken, is at its highest O, and 0.49 Å above the bare face's. Of the atoms in its outer 1 Å, 11 of 12 O have risen by 0.15 to 0.49 Å and 4 of 12 Ru have risen by 0.11 to 0.21 Å. The rest have kept their heights within 0.1 Å.", "By PET-MAD's energies of known phases, these two would react, by 1.68 eV an atom. This is their contact before any new phase has grown."]}, "run_times": ["search of a film's placings with PET-MAD (224 atoms): 492 s on 16 vCPUs (AMD EPYC).", "r²SCAN+rVV10 relaxation of a slab, 6 runs (80 to 224 atoms): 103 to 3,637 s each on 16 vCPUs (Intel Xeon)."]}